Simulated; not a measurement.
{"formula": "LuCo5P3", "space_group": "Pnma", "property": "magnetic ground state among collinear orders", "method": {"name": "r²SCAN", "program": "dft", "known_error": "On metals of V to Ni other than oxides and halides in our tests, it told rightly whether a magnet has a net moment or is an antiferromagnet in 82 of 96, made strong magnets' net moments 14% too large on average, and gave moments to 13 of 22 that have no magnetic order. Its competing phases and elements may have used any of our builds. Put on one zero, their energies agreed within 0.13 meV per atom in nine of ten, but about one magnetic run in fifty ended in another state."}, "notes": ["The moments are spins alone, and a site's is that within a sphere whose radius is about 0.4 of its atom's shortest bond.", "A label such as Co1 counts that element's sites, in the structure's order.", "The polarisation is averaged over about 0.1 eV.", "Moments that are too large can reverse the polarisation's sign, as they do in iron.", "In our tests r²SCAN made most magnetic metals' net moments too large, a few by over half. A weak moment can be several times too large, and even a large one may not be real."], "caution": "Some of these results are doubtful; see the notes after them.", "structure": {"cell": {"a": 11.594, "b": 3.612, "c": 10.123}, "sites": [["Lu", "4c", 0.2021, 0.25, 0.0811], ["Co", "4c", 0.1757, 0.25, 0.7781], ["Co", "4c", 0.1987, 0.25, 0.3823], ["Co", "4c", 0.4326, 0.25, 0.9658], ["Co", "4c", 0.4867, 0.25, 0.5936], ["Co", "4c", 0.4906, 0.25, 0.2129], ["P", "4c", 0.1146, 0.25, 0.5799], ["P", "4c", 0.3671, 0.25, 0.768], ["P", "4c", 0.3913, 0.25, 0.3994]], "relaxed_in": "r²SCAN", "starting_structure": "a calculated one from the Materials Project"}, "values": {"magnetic_order": "ferrimagnetic", "kind_of_order_is_decided_in_this_method": false, "net_moment_μB_per_formula_unit": 0.99, "magnetisation_T": 0.11, "site_moments_μB": {"Co1": {"from": -0.64, "to": 0.62}, "Co2": {"from": -0.18, "to": 0.18}, "Co3": {"from": -0.26, "to": 0.24}, "Co4": [0.6, 0.48, -0.61], "Co5": {"from": -1.41, "to": 1.38}}, "spin_polarisation_at_fermi_level_percent": 5, "list_of_orders": [{"order": "spins opposed in none of the Co4–Co4 pairs at 2.64 Å and all of the Co1–Co4 pairs at 4.06 Å (0.4 to 1.3 μB on only 3/5 of the Co)", "energy_meV_per_magnetic_atom": -2.7}, {"order": "spins opposed in all of the Co3–Co3 pairs at 2.48 Å, all of the Co3–Co5 pairs at 2.58 Å, half of the Co4–Co4 pairs at 2.64 Å and half of the Co1–Co4 pairs at 4.06 Å (0.2 to 1.4 μB on only 3/4 of the Co)", "energy_meV_per_magnetic_atom": -1.0}, {"order": "parallel spins (0.4 to 1.3 μB on only 3/5 of the Co)", "energy_meV_per_magnetic_atom": 0}]}, "ground_state": {"method": "r²SCAN", "program": "dft", "energy_above_hull_meV_per_atom": 0}, "notes_on_the_results": {"notes": ["By their coarse meshes of k-points, the list's energies can be several meV off.", "The magnetic order is undecided, since the lowest states are too close to rank with confidence. One of them has opposed spins and no net moment, and the values are for another. Spins are parallel out to 3.61 Å, and opposed in 1/3 of the Co4–Co5 pairs at 3.85 Å and in half of the Co1–Co4 pairs at 4.06 Å. That leaves out the Co atoms with smaller moments.", "This is the lowest state found from 71 collinear starts. The list's distances and energies, per magnetic atom, are from rougher runs with fewer k-points, on the structure relaxed from parallel spins. The order that ends lowest has all of Co3–Co3 at 2.48 Å, 2/3 of Co3–Co5 at 2.58 Å, half of Co4–Co4 at 2.64 Å and half of Co1–Co4 at 4.06 Å opposed. With the two compared states relaxed and with the full k-points, this state lies 3.5 meV per magnetic atom below parallel spins. The order that is lowest in the list ends 1.0 meV per magnetic atom above this one. The list leaves out further states, from +0.8 up. The atoms that count as magnetic here are 45% of the Co.", "In its magnetic order, a distortion shifts atoms by up to 0.03 Å, which is averaged out in the structure that is given."]}}